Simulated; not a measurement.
{"formula": "Mn5SiB2", "space_group": "I4/mcm", "property": "dilute substitutional solute", "of": {"solute": "O", "on_the_site_of": "B"}, "method": {"name": "r²SCAN supercell, relaxed in a fixed cell and corrected for its strain", "program": "dft", "known_error": "In pure non-magnetic metals, plain r²SCAN missed 22 measured heats of solution by 0.13 eV on average and up to 0.5, 32 changes of volume by 0.6 Å³ and up to 3.8, with transition metals' the worst, and 18 bindings with a vacancy by 0.07 eV and up to 0.2, and all three heats at saturation were 0.3 to 0.7 eV too high; no compound was checked; no magnet was checked in this functional."}, "notes": ["One atom of O took the place of one of B in a ferromagnetic supercell of 80 atoms that repeats every 10.2 Å, and the atoms were relaxed in the fixed cell.", "The remaining notes are on the crystal's structure and ground state.", "r²SCAN can give a metal moments that are too large, or that the real one lacks, and can choose the wrong order."], "structure": {"cell": {"a": 5.585, "c": 10.398}, "sites": [["Mn", "4c", 0, 0, 0], ["Mn", "16l", 0.1698, 0.6698, 0.1363], ["Si", "4a", 0, 0, 0.25], ["B", "8h", 0.3816, 0.8816, 0]], "relaxed_in": "r²SCAN", "starting_structure": "a calculated one from the Materials Project"}, "values": {"replaces": "B", "heat_of_solution_from_its_element_eV": -0.41, "chemical_potential_of_the_replaced_atom_for_that_heat_from_its_element_eV": -0.94, "heat_of_solution_at_saturation_eV": 3.56, "change_of_volume_Å3_per_solute_atom": 7.0}, "ground_state": {"method": "r²SCAN", "program": "dft", "energy_above_hull_meV_per_atom": 28, "magnetic_order": "ferromagnetic"}, "notes_on_the_results": {"notes": ["Its heat of solution on B is −0.41 eV, counted from O₂ molecules, so dissolving it gives off heat. By these energies the host lies above a mixture of other phases, and so can't grow in equilibrium. The conditions that those would set stand in for its growth, and of them the one that favours the solute most is taken, with a chemical potential, counted from the element at 0 K, of −0.94 eV for B, in equilibrium with elemental Mn and solid MnB from the Materials Project. At saturation the heat on B is 3.56 eV, with chemical potentials, counted from the elements at 0 K, of −3.97 eV for O and −0.94 eV for B, in equilibrium with elemental Mn, solid MnB from the Materials Project, solid Mn₃Si from our own calculations and solid SiO₂ from the Materials Project. That heat depends on how stable solid Mn₃Si really is, for which only a predicted structure was used. The higher the heat at saturation, the less dissolves there. The other elements' sites weren't calculated, and may be cheaper. The host lies 28 meV per atom above its competing phases of other formulas, and is taken as level with them for the chemical potentials, which is a convention: setting them by the host and some of those phases could move a heat by many times that much.", "Relaxing moves the nearest atoms: 1 B by 0.21 Å outwards; 8 Mn by between 0.01 Å inwards and 0.18 Å outwards. The O ends 0.52 Å off the site, and as nearest neighbours has 4 Mn at 2.00 to 2.06 Å. By the cell's stress and the host's bulk modulus, each atom of O would swell the crystal by 7.0 Å³, or 69% of a mean atom's volume. For the fixed cell's strain, 0.02 eV has been taken off its energy there. For a large misfit, larger cells changed the heats by up to 0.2 eV in our three tests, and may change them by more. The O has next to no moment. It changes the crystal's net moment by +2.43 μB.", "No site between the atoms was calculated. The cell was relaxed again after the O had been pushed 0.3 Å off its place, so that no symmetry could hold it. That gained no more than 0.02 eV. A lower form may still have been missed. Zero-point motion and the entropy of vibrations are left out."]}, "run_times": {"this_property": ["Choice of a supercell: 2 s on 16 vCPUs (AMD EPYC).", "r²SCAN single point (16 atoms, 960 k-points, spin-polarised): 2.5 min on 16 vCPUs (AMD EPYC).", "r²SCAN single point, 3 runs (spin-polarised): from 2.1 min (16 atoms, 960 k-points) to 19 min (80 atoms, 192 k-points) on 16 vCPUs (AMD EPYC), summing to 23 min.", "r²SCAN relaxation in a fixed cell, 3 runs (80 atoms, 3×3×3 k-mesh, spin-polarised): from 4.0 min (4 steps) to 14 min (14 steps) on 16 vCPUs (AMD EPYC), summing to 28 min.", "Together these used 14 vCPU-hours.", "Its runs, timed or not, include those on the perfect crystal, but not any shared ones behind its elements' energies and its competing phases."]}}